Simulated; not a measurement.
{"formula": "Au10Zn2Bi", "space_group": "Fmmm", "property": "plasma frequency and Fermi velocity", "method": {"name": "r²SCAN", "program": "The DFT code and BoltzTraP2 26.3.1", "known_error": "In our tests on 28 metals, its plasma frequencies missed the measured ones by 13% in the median and were mostly too high, most of all in the magnets Fe and FeSn, at 1.7 and 2.6 times the measured."}, "notes": ["BoltzTraP2 interpolated the bands from 2835 irreducible k-points. The sums over the Fermi surface are at 300 K, without spin–orbit coupling. The plasma frequency is Drude's, unscreened. All electrons are taken to have one mean free path λ, which isn't calculated. Correlations that make electrons heavier are left out."], "structure": {"cell": {"a": 5.611, "b": 12.748, "c": 13.426}, "sites": [["Au", "8d", 0.25, 0, 0.25], ["Au", "16m", 0, 0.1122, 0.3958], ["Au", "16m", 0, 0.176, 0.1635], ["Zn", "8e", 0.25, 0.25, 0], ["Bi", "4a", 0, 0, 0]], "relaxed_in": "r²SCAN", "starting_structure": "a calculated one from the Alexandria database"}, "values": {"plasma_frequency_eV": 5.12, "rms_fermi_velocity_1e5_m_per_s": 7.66, "resistivity_times_mean_free_path_1e-16_ohm_m2": 15.3, "lowest_plasma_frequency_eV": 4.49, "highest_plasma_frequency_eV": 5.84, "resistivity_times_mean_free_path_along_best_axis_1e-16_ohm_m2": 12.3, "resistivity_times_mean_free_path_along_worst_axis_1e-16_ohm_m2": 18.7}, "ground_state": {"method": "r²SCAN", "program": "dft", "energy_above_hull_meV_per_atom": 68, "magnetic_order": "none"}, "notes_on_the_results": {"notes": ["The plasma frequency is 5.84 eV along b, 4.94 along c and 4.49 along a, with a root mean square of 5.12. On their own k-mesh, these sums have 0.32 states per eV and atom at the Fermi level.", "The resistivity times λ is 12.3 × 10⁻¹⁶ Ω m² along b, 16.4 along c and 18.7 along a, with a harmonic mean of 15.3."]}, "run_times": {"this_property": ["r²SCAN single point with band energies, 13 runs (13 atoms, 180 k-points): from 14 s (bands at 69 k-points) to 64 s (bands at 528 k-points) on 16 vCPUs, summing to 7.7 min.", "BoltzTraP2, band interpolation and Boltzmann transport, 5 runs (13 atoms, 5 bands): from 6 s (1,057 irreducible k-points) to 31 s (2,835 irreducible k-points) on 4 vCPUs (AMD EPYC), summing to 64 s.", "Together these used 2.1 vCPU-hours."]}}